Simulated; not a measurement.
{"formula": "BiSbS3", "space_group": "Pnma", "property": "lattice thermal conductivity", "of": {"temperature_K": 300}, "method": {"name": "the phonons' Boltzmann equation with three-phonon, four-phonon and isotope scattering, and wave-like tunnelling between branches, on forces from r²SCAN+rVV10", "program": "The DFT code, phono3py 4.13 and FourPhonon 1.3, with our own scripts for the force constants", "known_error": "Our test against measurement left out runs that failed such a check."}, "notes": ["Bi and Sb are ordered here on sites with like surroundings, over which a real sample may mix them at random. The conductivity is the ordered model's. Scattering by disorder is left out, so the disordered alloy's may be several times lower, above all where it mixes unlike masses.", "Wavevectors q are in the reciprocal axes of the conventional cell.", "The vibrations are calculated without spin–orbit coupling, which can shift them with such heavy atoms.", "The remaining notes are on the crystal's structure and ground state.", "Without spin–orbit coupling, the gap in r²SCAN+rVV10 of a compound of Pb, Bi or Po can be far wider than the real one, as it is in PbTe and Bi₂Te₃.", "With spin–orbit coupling a gap in r²SCAN+rVV10 is usually too narrow, so it needn't be nearer the real one than the gap without."], "caution": "Some of these results are doubtful; see the notes after them.", "values": {"conductivity_W_per_m_K": null}, "structure": {"cell": {"a": 11.317, "b": 3.932, "c": 11.14}, "sites": [["Bi", "4c", 0.0083, 0.25, 0.1695], ["Sb", "4c", 0.3481, 0.25, 0.9595], ["S", "4c", 0.0501, 0.25, 0.624], ["S", "4c", 0.2069, 0.25, 0.3097], ["S", "4c", 0.3775, 0.25, 0.56]], "relaxed_in": "r²SCAN+rVV10", "starting_structure": "a calculated one from the Materials Project"}, "ground_state": {"method": "r²SCAN+rVV10", "program": "dft", "energy_above_hull_meV_per_atom": 2, "magnetic_order": "none"}, "notes_on_the_results": {"notes": ["The conductivity isn't settled, since much of the heat would pass by tunnelling between modes, which this method overestimates in a crystal of weakly bound layers, chains or molecules.", "The solution itself came to 1.15 W/(m K), as a mean over directions. That and the figures below may be far off, and count as no values. The force constants were fitted to the forces in 70 randomly displaced supercells, with Born charges found by perturbation theory with r²SCAN.", "By direction, the solution came to 0.47 W/(m K) along a, 1.95 along b and 1.03 along c. The lowest isn't settled, since much of it is tunnelling between modes, which this method overestimates across weakly bound layers or chains.", "The heat capacity is 1.57 MJ/(m³ K). In displacements as large as classical thermal motion's, the cubic forces are 18% of the harmonic ones. The strongest bonds set that figure, which says little of a loosely held atom. Over all the modes, most of which carry little heat, the phonons' widths are on average 6.2% of their frequencies. Four-phonon collisions make 16% of the scattering of those that carry the heat.", "Half of the heat is carried by phonons below 35 cm⁻¹, and nine tenths below 117, in a spectrum that reaches 329. Half is carried by free paths of over 8.2 nm, in modes that hold 1.7% of the heat capacity. Half is carried by phonons that are faster than 1.7 km/s, and half by those that live longer than 5.6 ps. These medians follow whichever modes still carry the heat, so more scattering can raise them.", "By frequency, in steps of 20 cm⁻¹ from zero, the shares of the heat are 22, 32, 19, 9, 6, 2, 3 and 2%, with 5% above 160. By branch, counted from the lowest at each wavevector, the first 6 carry 17, 15, 13, 7, 2 and 3%, and the other 54 together 44%.", "These are the 8 modes with the largest shares of the heat on this mesh of 325 wavevectors, each with its number of equivalent wavevectors, its frequency, speed and lifetime, and their joint share: branch 3 at q = (0, 1/13, 0), ×2, 25 cm⁻¹, 3.8 km/s, 18 ps, 3.0%; branch 4 at q = (1/5, 0, 1/5), ×4, 26 cm⁻¹, 2.9 km/s, 18 ps, 2.7%; branch 3 at q = (1/5, 1/13, 0), ×4, 27 cm⁻¹, 3.4 km/s, 12 ps, 2.5%; branch 2 at q = (1/5, 0, 0), ×2, 11 cm⁻¹, 1.7 km/s, 80 ps, 2.4%; branch 3 at q = (0, 0, 1/5), ×2, 21 cm⁻¹, 3.4 km/s, 19 ps, 2.3%; branch 1 at q = (0, 0, 1/5), ×2, 11 cm⁻¹, 1.9 km/s, 59 ps, 2.3%; branch 2 at q = (0, 0, 1/5), ×2, 14 cm⁻¹, 2.1 km/s, 44 ps, 2.1%; branch 2 at q = (1/5, 0, 1/5), ×4, 15 cm⁻¹, 1.9 km/s, 26 ps, 1.7%. The modes nearest Γ also stand for the longer waves that the mesh misses, so their shares, and those of the lowest frequencies, depend on the mesh. The four-phonon rates are sampled at random, so the lifetime and share of a mode that is scattered mostly that way can be far off.", "It would be 18% higher without four-phonon scattering, the same with one isotope of each element, and 2% lower by relaxation times, which treat every collision as resisting the flow. Tunnelling between modes gives 22% of it, or 0.26 W/(m K), which is left out of the shares of the heat above. Our own correction for the longest sound waves, which phono3py's mesh samples poorly, gives 10% of the conductivity. In grains of 100 nm, whose walls scatter every phonon, it is 0.99 W/(m K), or 86% as much. Of the heat in those grains, tunnelling aside, half is carried below 44 cm⁻¹ and nine tenths below 128, and the lowest three branches carry 36%. Tunnelling isn't calculated again for the mean values without four-phonon scattering, with one isotope of each element and in grains, but is held at 0.26 W/(m K).", "By the fitted force constants, the lowest optical mode at Γ is 22 cm⁻¹, moving the atoms mostly along b, with 50% of its kinetic energy on Sb, 34% on Bi and 15% on S; and the lowest mode of the waves that double the cell, at q = (1/2, 0, 0), is 16 cm⁻¹, moving the atoms mostly along b, with 41% of its kinetic energy on Bi, 41% on Sb and 18% on S. Under 40 cm⁻¹ the fit can be off by tens of cm⁻¹, and can hide a weak instability.", "At 300 K its phonons are strongly damped. Heat then also shifts their frequencies, which is left out, and can change the value by a third or more.", "A separate calculation of its harmonic spectrum, by frozen waves, found no imaginary mode at its own wavevectors."]}, "run_times": {"this_property": ["Drawing of randomly displaced supercells: 1 s on 4 vCPUs (AMD EPYC).", "r²SCAN+rVV10 single point, 74 runs: from 16 s (60 atoms, 2×2×2 k-mesh) to 69 s (100 atoms, 4 k-points) on 16 vCPUs, summing to 35 min.", "r²SCAN DFPT permittivity and Born charges with their ground state (20 atoms, 48 k-points, further k-points of its own for the field's response): 5.0 min on 4 vCPUs (Intel Xeon Platinum 8259CL).", "phono3py and FourPhonon, phonon Boltzmann transport with three-phonon scattering and randomly sampled four-phonon processes, after a fit of force constants to given forces (20 atoms, 325 three-phonon q-points): 3.5 min on 16 vCPUs (AMD EPYC).", "Together these used 11 vCPU-hours."]}}